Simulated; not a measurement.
{"formula": "AgCu2SiS4", "space_group": "I-42m", "property": "orbital make-up of the electronic states", "method": {"name": "r²SCAN, with Löwdin's projections of the states", "program": "our DFT code", "known_error": "In our tests on 61 crystals, our DFT code and VASP agreed within 0.05 eV on a centre and 1 point on a share nine times in ten, but another choice of orbitals often changes a share by 10 to 60% of itself, and typically moves a centre by 0.1 eV, or by 0.3 for an early metal's d and 0.7 for a metal's p."}, "notes": ["Our DFT code projects the states on free atoms' orbitals, made orthogonal by Löwdin's method, and our own script averages over energy, so counts and shares are approximate.", "A shell's centre is the mean energy of the middle 80% of its filled states, over all its element's atoms, and its marks are the means around their 10% and 90% points. Its count includes its share of the bonds, so a formally empty shell has one too.", "Energies are from the Fermi level, and states are counted down to −12 eV, or −17 for Si 3p and S 3p. A shell may have gaps between its marks, so its centre is a mean and needn't be a level. Weight in a distant band can pull a mark far out, and the centre too.", "Densities of states are of both spins, and are converged to about 5%, except beside narrow peaks and in dips. Those at the Fermi level are averaged over about 0.1 eV, so beside a steep edge they take in its tail.", "The rest of the states lies in shells that aren't named, such as most elements' outer s, or in no orbital, as between the atoms. Most metals' empty p shells aren't projected on, so their neighbours' counts and shares take in part of that weight."], "caution": "The crystal's structure or ground state is in some doubt; see the notes after the results.", "structure": {"cell": {"a": 5.475, "c": 9.971}, "sites": [["Ag", "2a", 0, 0, 0], ["Cu", "4d", 0, 0.5, 0.25], ["Si", "2b", 0, 0, 0.5], ["S", "8i", 0.2209, 0.2209, 0.3709]], "relaxed_in": "r²SCAN", "starting_structure": "a calculated one from the Alexandria database"}, "values": {"filled_shells": {"Ag 4d": {"electrons_per_atom": 9.8, "centre_eV": -3.56, "lower_mark_eV": -4.9, "upper_mark_eV": -1.8}, "Cu 3d": {"electrons_per_atom": 9.7, "centre_eV": -1.99, "lower_mark_eV": -3.9, "upper_mark_eV": -0.7}, "Si 3p": {"electrons_per_atom": 2.2, "centre_eV": null, "lower_mark_eV": null, "upper_mark_eV": -2.3}, "S 3p": {"electrons_per_atom": 4.8, "centre_eV": -3.77, "lower_mark_eV": -6.3, "upper_mark_eV": -0.7}}, "states_at_the_fermi_level_per_eV_per_atom": 0.74, "mean_states_per_eV_per_atom_in_ranges_from_the_fermi_level": {"−1.5 to 0 eV": 0.95, "−0.3 to 0 eV": 0.83, "0 to 0.3 eV": 0.41, "0 to 1.5 eV": 0.083}, "shares_at_the_fermi_level_percent": {"S 3p": 53, "Cu 3d": 35, "Ag 4d": 7, "Si 3p": 1, "the rest": 4}, "states_at_the_fermi_level_per_eV_per_atom_of_its_element": {"Ag 4d": 0.43, "Cu 3d": 1.04, "Si 3p": 0.049, "S 3p": 0.79}}, "ground_state": {"method": "r²SCAN", "program": "our DFT code", "energy_above_hull_meV_per_atom": 7, "magnetic_order": "ferromagnetic", "kind_of_order_is_decided_in_this_method": false}, "notes_on_the_results": {"notes": ["Part of Si 3p lies far down, among the s bands, which pull its lower mark down to −13.7 eV, and can pull its centre too, which comes out at −7.50 eV, so neither is given as a value.", "Within 1.5 eV of the Fermi level the density of states, per eV and atom and averaged over about 0.1 eV, is highest (1.51) at the lower end of that range. Within 1.5 eV of the Fermi level it is lowest (0.000) at +1.45 eV.", "The remaining notes are on the crystal's structure and ground state.", "The magnetic order is undecided, since the lowest states are too close to rank with confidence. DFT often gives a metal weak moments that the real one lacks, so this one's may not be real."]}, "run_times": {"this_property": ["Our DFT code, r²SCAN single point with density of states (8 atoms, 8×8×8 k-mesh, 14×14×14 k-mesh for the density of states, spin-polarised): 52 s on 16 vCPUs (AMD EPYC)."]}}